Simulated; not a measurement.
{"formula": "Ti5P3", "space_group": "P6_3/mcm", "property": "phonon-limited electrical resistivity", "method": {"name": "An attempt at harmonic phonons and their coupling to each spin's electrons by linear response in PBEsol, without spin–orbit coupling", "program": "dft", "known_error": "It leaves out magnons and disorder of the spins, and in our tests it gave 0.24 to 0.79 times the measured resistivities of seven magnets that are ordered at 300 K, and Fe's current a polarisation of 21%, against 77% measured in a film (arXiv:2412.20531)."}, "notes": ["It's in PBEsol since we don't run r²SCAN's linear response on magnets."], "caution": "The crystal's structure or ground state is in some doubt; see the notes after the results.", "structure": {"cell": {"a": 7.27, "c": 5.05}, "sites": [["Ti", "4d", "1/3", "2/3", 0], ["Ti", "6g", 0.2583, 0, 0.25], ["P", "6g", 0.6164, 0, 0.25]], "relaxed_in": "r²SCAN", "starting_structure": "a calculated one from the Materials Cloud three-dimensional crystals database, as copied in the data set Massive Atomic Diversity"}, "values": {"resistivity_300K_microohm_cm": null}, "ground_state": {"method": "r²SCAN", "program": "dft", "energy_above_hull_meV_per_atom": 33, "magnetic_order": "ferromagnetic", "kind_of_order_is_decided_in_this_method": false}, "notes_on_the_results": {"notes": ["No value is given. PBEsol loses its moments, so the response would be of another state than the ground state's. Either state may be the real one.", "The remaining notes are on the crystal's structure and ground state.", "Another structure of this formula, one from the Materials Project in space group Pnma, lies 11 meV per atom below the crystal.", "The magnetic order is undecided, since the lowest states are too close to rank with confidence. DFT often gives a metal weak moments that the real one lacks, so this one's may not be real."]}, "run_times": {"this_property": ["PBEsol single point, 3 runs (16 atoms): from 12 s (80 k-points, spin-polarised) to 44 s (490 k-points, spin-polarised) on 4 vCPUs (Intel Xeon), summing to 77 s.", "PBEsol relaxation (16 atoms, 200 k-points, 6 steps): 24 s on 4 vCPUs (Intel Xeon).", "Together these used 6.7 vCPU-minutes."]}}